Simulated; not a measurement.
{"formula": "ScTi3In3", "space_group": "P6_3/m", "property": "magnetic ground state among collinear orders", "method": {"name": "r²SCAN", "program": "dft", "known_error": "On metals with no moment on V to Ni or in an f shell in our tests, it told rightly whether a magnet has a net moment or is an antiferromagnet in 4 of 7, gave moments to 7 of 18 that have no magnetic order, and made weak magnets' moments several times too large. Its competing phases and elements may have used any of our builds. Put on one zero, their energies agreed within 0.13 meV per atom in nine of ten, but about one magnetic run in fifty ended in another state."}, "notes": ["The moments are spins alone, and a site's is that within a sphere whose radius is about 0.4 of its atom's shortest bond.", "The polarisation is averaged over about 0.1 eV.", "r²SCAN can give a metal moments that are too large, or that the real one lacks, and can choose the wrong order."], "caution": "Some of these results are doubtful; see the notes after them.", "values": {"magnetic_order": "ferrimagnetic", "kind_of_order_is_decided_in_this_method": true, "net_moment_μB_per_formula_unit": 0.48, "magnetisation_T": 0.04, "site_moments_μB": {"Ti": [1.1, -0.18, -0.53]}, "spin_polarisation_at_fermi_level_percent": 12, "list_of_orders": [{"order": "the ground state's order (spins opposed in 2/3 of the Ti–Ti pairs at 2.90 Å, 2/3 at 2.93 Å and none at 5.46 Å)", "energy_meV_per_magnetic_atom": -41}, {"order": "spins opposed in none of the Ti–Ti pairs at 2.90 Å, none at 2.93 Å and 2/3 at 5.46 Å (0.7 μB on Ti)", "energy_meV_per_magnetic_atom": -0.1}, {"order": "parallel spins (0.7 μB on Ti)", "energy_meV_per_magnetic_atom": 0}, {"order": "spins opposed in none of the Ti–Ti pairs at 2.90 Å, all at 2.93 Å and 1/3 at 5.46 Å (0.7 μB on Ti)", "energy_meV_per_magnetic_atom": 12.3}]}, "structure": {"cell": {"a": 8.246, "c": 4.781}, "sites": [["Sc", "2c", "1/3", "2/3", 0.25], ["Ti", "6h", 0.0155, 0.2126, 0.25], ["In", "6h", 0.4522, 0.3721, 0.25]], "relaxed_in": "r²SCAN", "starting_structure": "a calculated one from the Alexandria database"}, "ground_state": {"method": "r²SCAN", "program": "dft", "energy_above_hull_meV_per_atom": 69}, "notes_on_the_results": {"notes": ["By their coarse meshes of k-points, the list's energies can be several meV off.", "This is the lowest state found from 14 collinear starts. The list's distances and energies, per magnetic atom, are from rougher runs with fewer k-points, on the structure relaxed from parallel spins. With the two compared states relaxed and with the full k-points, this state lies 50 meV per magnetic atom below parallel spins. The list leaves out further states, from +18.6 up. The atoms that count as magnetic here are 1/3 of the Ti.", "By our own fit to the orders' energies, the couplings compete. So a non-collinear order, which this search leaves out, may be lower.", "In its magnetic order, a distortion strains the crystal by up to 0.2% and shifts atoms by up to 0.02 Å, which is averaged out in the structure that is given."]}}